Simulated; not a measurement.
{"formula": "K2LiAlP2", "space_group": "Ibam", "property": "point defect", "of": {"defect": "Mg on Al's site"}, "method": {"name": "HSE06 supercell at one k-point, with the atoms held where r²SCAN left them after a search in PBEsol, and corrected for its size", "program": "VASP 6.6.1, with our DFT code for the band gap and the permittivities, and pydefect 0.10.1 for the correction", "known_error": "Only two deep acceptors' levels were checked, which were 0.06 and 0.13 eV deeper than measured; it binds localised holes less deeply than our study in r²SCAN, by up to 2 eV in the widest gaps."}, "notes": ["Charges from +1 to −1 were calculated, in a supercell of 60 atoms whose images lie 12.1 Å apart. There, at one mean-value k-point, away from Γ, VASP relaxed eight defect structures with PBEsol, and then, with r²SCAN, the best at each charge that the defect held. A relaxation stops, often at its first step in the second functional, once it is predicted to gain under 4 meV more in the first or 8 meV in the second, and that gain is counted. One that runs out of steps may have up to 50 meV left. The size correction (after Kumagai and Oba) uses a static permittivity of 8.3 to 11.1 by axis.", "Only the nearest neighbours are listed, so longer bonds may be left out.", "The remaining notes are on the crystal's structure and ground state.", "The gap in r²SCAN is typically 20 to 30% too narrow, by our tests."], "caution": "Some of these results are doubtful; see the notes after them.", "values": {"host_band_gap_eV": 2.64, "stable_charges": [0, -1], "further_charges_may_be_stable": true, "transition_levels": [{"charges": "0/-1", "above_valence_band_eV": null, "below_conduction_band_eV": null}]}, "structure": {"cell": {"a": 6.145, "b": 14.741, "c": 6.092}, "sites": [["K", "8j", 0.2265, 0.1741, 0], ["Li", "4a", 0, 0, 0.25], ["Al", "4b", 0.5, 0, 0.25], ["P", "8j", 0.2207, 0.4114, 0]], "relaxed_in": "r²SCAN", "starting_structure": "a calculated one from the Materials Project"}, "ground_state": {"method": "r²SCAN", "program": "our DFT code", "energy_above_hull_meV_per_atom": 0, "magnetic_order": "none"}, "notes_on_the_results": {"notes": ["VASP then ran HSE06 on two of the defect's structures and on the perfect cell, with the atoms held. Those are the states that were stable in r²SCAN or might become so, and the hybrid hasn't tested any other charge. The valence-band top is the perfect cell's highest level, moved by r²SCAN's step from its k-point to the true top, and the gap of 2.6 eV is HSE06's by our DFT code.", "As the Fermi level rises through the gap, the defect's charge goes from 0 to −1. (0/−1) isn't settled: at a charge of 0, no state was found that holds its hole, but with a calculated band mass of 1.7 free-electron masses that would be bound too tightly for a hydrogen-like model. It isn't known whether the defect can turn positive.", "Counting from the valence-band top, the study from r²SCAN's energies, in the same gap, has (0/−1) at 0.01 eV. That study's energy at a charge of 0 isn't plain r²SCAN's, whose self-interaction tends to spread a carrier. The trapped hole's energy is taken from its orbital, as calculated in the same structure without that carrier.", "At a charge of −1, it has 4 P at 2.56 Å, 2 Al at 3.03 Å and 2 Li at 3.05 Å, where Al had 4 P at 2.42 Å, 2 Al at 3.05 Å and 2 Li at 3.07 Å.", "At a charge of 0, HSE06 leaves a force of 1.1 eV/Å, net of any in the perfect cell, on an atom of a localised state that misses being stable by 0.44 eV, so that state might gain up to some tenths of an eV by relaxing.", "These further numbers aren't settled. By HSE06's own states, at 0 and −1, (0/−1) lies 0.19 eV inside the valence band.", "No starting structure put a second hole into the first one's distortion, so a state with two may lie lower than any here, which would deepen its level or add one.", "HSE06 often makes so wide a gap too narrow, by a few tenths of an eV or, in the widest, by over 2 eV, so levels may lie further from one edge or both than is given, and one just inside the true gap may be missed."]}, "run_times": {"this_property": ["Our DFT code, r²SCAN single point (12 atoms, 32 k-points): 4 s on 4 vCPUs (AMD EPYC).", "Our DFT code, HSE06 single point with band energies (12 atoms, 32 k-points, bands at 8 k-points): 2.7 min on 16 vCPUs (Intel Xeon).", "Our DFT code, r²SCAN single point with band energies (12 atoms, 64 k-points, bands at 4 k-points): 10 s on 4 vCPUs (Intel Xeon).", "Our DFT code, r²SCAN DFPT Γ-point phonons, permittivity and Born charges with their ground state (12 atoms, 64 k-points, further k-points of its own for the field's response): 33 s on 4 vCPUs (AMD EPYC).", "pydefect, finite-size charge corrections, 11 runs: 2 to 3 s each on 4 vCPUs (AMD EPYC), summing to 28 s.", "Its runs, timed or not, include those on the perfect crystal, and the semilocal search for the defect's structures."]}}